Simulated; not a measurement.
{"formula": "Rb2Li2RhO4", "space_group": "C2/m", "property": "refractive index and optical absorption", "method": {"name": "r²SCAN by independent particles, moved to HSE06's gap, without excitons, local fields, phonons or spin–orbit coupling", "program": "dft", "known_error": "We have no test on magnets, and in our tests on 54 other crystals with direct gaps over 1.2 eV, it missed the refractive index measured below the gap by 3% on average."}, "notes": ["The onsets share the error of HSE06's gap. In our one test on a magnet of a 4d or 5d metal HSE06's gap was about 2 eV wider than the measured one, and in 44 magnetic insulators of 3d metals it missed by 0.7 eV on average.", "Coordinates of k are in the reciprocal axes of the conventional cell.", "The remaining notes are on the crystal's structure and ground state.", "r²SCAN can choose the wrong magnetic order, or give one to a crystal that really has none."], "caution": "Some of these results are doubtful; see the notes after them.", "values": {"refractive_index_at_long_wavelengths": 2.31, "electronic_permittivity": 5.4, "refractive_index_at_589_nm": 1.95, "refractive_index_at_589_nm_by_polarisation": {"at 13° from b": 1.54, "at 7° from c": 1.98, "at 23° from a": 2.37}, "birefringence_at_long_wavelengths": 0.727, "birefringence_at_589_nm": 0.832, "abbe_number": null, "onset_of_direct_absorption_at_1_per_μm_eV": 1.67, "onset_above_band_gap_eV": 0.06, "onset_of_direct_absorption_at_10_per_μm_eV": 1.69, "direct_absorption_at_589_nm_per_μm": 25, "efficiency_of_an_ideal_solar_cell_0.5_μm_thick_by_direct_absorption_percent": 25.5}, "structure": {"cell": {"a": 11.933, "b": 3.285, "c": 6.171, "beta": 107.82}, "sites": [["Rb", "4i", 0.1381, 0, 0.5571], ["Li", "4i", 0.3246, 0, 0.0048], ["Rh", "2a", 0, 0, 0], ["O", "4i", 0.1794, 0, 0.1304], ["O", "4i", 0.4851, 0, 0.1952]], "relaxed_in": "r²SCAN", "starting_structure": "a calculated one from the Alexandria database"}, "ground_state": {"method": "r²SCAN", "program": "dft", "energy_above_hull_meV_per_atom": 5, "magnetic_order": "ferromagnetic", "kind_of_order_is_decided_in_this_method": false}, "notes_on_the_results": {"notes": ["Every transition is moved up by 1.47 eV, which makes the least direct gap 1.67 eV, as in HSE06. The band gap in HSE06 is 1.61 eV, and without phonons nothing is absorbed between the two.", "The transition across r²SCAN's least direct gap, at a point near k = (0.54, 0.25, 0.15), is weak: its Kane energy 2|p|²/m is 0.09 eV, as a mean over polarisations. No transition at that point up to 3.0 eV higher has a mean Kane energy of 1 eV. But absorption is strong just above that gap, so the transition across the least direct gap doesn't describe the edge.", "Some polarisation reaches 1 per μm at 1.67 eV, and at 1.86 eV all of them do, a spread of 0.20 eV. The first polarisation lies at 24° from b and the last nearly perpendicular to the ab plane, 90° apart.", "Up to 9 eV, the mean ε₂, smoothed by 0.1 eV, has 6 peaks, of which the lowest in energy and the most prominent are 6.2 at 1.8 eV, 2.5 at 3.2 eV, 5.6 at 5.8 eV and 5.8 at 6.9 eV.", "Light of 589 nm lies above the direct gap, so the index there is the real part of a complex one, which we haven't tested and which can change fast with the wavelength. The mean index doesn't rise from 656 nm to 486, where it is 2.37 and 1.98, so it has no Abbe number.", "The mean indices, the absorption, its onsets and the efficiency are from n and k averaged over the three principal polarisations, whose permittivities are the eigenvalues of the complex tensor. The electronic permittivity is the mean of those eigenvalues in the static limit, and so needn't be the mean index squared. At 589 nm the three polarisations have indices of 1.59, 2.00 and 2.27, and coefficients 4πk/λ of 61, 2.6 and 11 per μm. The principal polarisations aren't all linear here, so their indices differ from those of linear ones, which give the birefringence. The onsets that are given for single polarisations are for linear ones, which needn't be these. Where the polarisations differ much, a real film or powder can be far from their mean, depending on its grains' size and orientation. Strong transitions at lower photon energies push at least one polarisation's ε₁ near or below zero there. Local fields and those transitions' lifetimes would move and weaken that resonance, so the values at this wavelength are only rough.", "Sunlight (AM1.5G) offers 25.2 mA/cm² above the band gap of 1.61 eV, of which a film 500 nm thick on a mirror, with no reflection at its front, absorbs 21.2 by direct transitions. With only the radiative loss of a perfect absorber with that gap, a film's efficiency would be 25.5%. That is as uncertain as the absorption near the edge.", "The shift exceeds the gap that it corrects, so the strength of the absorption near the edge is uncertain. Where that absorption is strong, the index is uncertain too, even at long wavelengths. In a magnet one shift for all transitions is crude, and those within an ion's own shell, which colour many such crystals, are missing. Its magnetic order, with its orbitals, has less symmetry than the given structure, and so adds to any difference between polarisations. Domains, or warmth, would average that part out.", "HSE06 can hold up moments and open a false gap in a compound of a 4d or 5d metal that is really a metal, as many ruthenates and molybdates are.", "The remaining notes are on the crystal's structure and ground state.", "The magnetic order is undecided, since an order that lay near or below parallel spins in rougher runs has no final run on this structure.", "A distortion to a lower symmetry strains the crystal by up to 0.8% and shifts atoms by up to 0.02 Å, which is averaged out in the structure that is given.", "Without a U, the gap in r²SCAN of a compound with moments on an open d shell can be several times too narrow.", "The ground state leaves out spin–orbit coupling, which is strong on Rh, and can change or remove the moments, and with them the order and any gap."]}, "run_times": {"this_property": ["HSE06 single point with band energies (9 atoms, 72 k-points, bands at 9 k-points, spin-polarised): 54 s on 16 vCPUs (Intel Xeon).", "r²SCAN single point with independent-particle optics (9 atoms, 330 k-points, 65 bands, k·p interpolation between the k-points, spin-polarised): 45 s on 16 vCPUs (Intel Xeon).", "r²SCAN single point with independent-particle optics (9 atoms, 330 k-points, 1 k-point for the optics, 16 empty bands, spin-polarised): 46 s on 16 vCPUs (Intel Xeon).", "Together these used 39 vCPU-minutes."]}}